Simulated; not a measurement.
{"series": "A surface atom takes its neighbour's end group and leaves with two (the earlier steps: 1 × I₂; the group that moves: I)", "what_changes": "the surface and its site", "about": "These values are gathered from the members' own records, and the series may have further members that aren't given here. A pair of members is compared in the methods that have both. The methods disagree on it if two put it in opposite orders, each by more than any stated margin, and it's otherwise too close to tell if one is within that margin. Signs are counted likewise. A percentage is null where the mean size is within the margin. Agreement between methods doesn't show that they're right.", "quantities": [{"quantity": "the largest rise on the whole way from the reactants to the products, any desorption included, in eV", "methods_and_checks": ["Plane-wave PAW DFT on slabs in the DFT code, with no zero-point terms. A learned potential proposed the structures, r²SCAN+rVV10 converged them, and any other method is a single point on those. Against seven measured activation energies of eliminations from silanes, halodisilanes and germanes in the gas, r²SCAN+rVV10 with zero-point terms was off by 0.18 eV on average (8%), and missed our mark on the changes between like reactions (0.28 eV off, or about 100% of their mean size). On those molecules ωB97M-V (7%) and CCSD(T) (5%) met our marks. Taking SiF₂, SiCl₂, GeCl₂ or GeBr₂ out of a whole dimer on a perfect (100) terrace needed about twice the energy that their measured desorption temperatures imply (2.1 eV or 93% more, for an assumed prefactor of 10¹⁴ per second), which missed our mark, so a real face probably loses them by another route. RPBE has no dispersion term, so can put a state that dispersion binds, as it does a large adsorbed molecule, far too high. The methods' agreement is therefore also counted without it."], "members": [{"member": "bare Ge(100), with buckled dimers (p(2×2)); Ge", "note": "Its own record lists a doubt. One of its states has partly filled levels, and so no true spin state.", "r²SCAN+rVV10": 4.22, "HSE06-D3(BJ)": 4.66, "rev-vdW-DF2": 3.34, "RPBE": 2.57}, {"member": "bare Si(100), with buckled dimers (p(2×2)); Si", "note": "Its own record lists a doubt.", "r²SCAN+rVV10": 5.69, "HSE06-D3(BJ)": 6.25, "rev-vdW-DF2": 5.03, "RPBE": 4.31}], "agreement": {"margin": 0.03, "all methods but RPBE": {"on_each_member's_sign": {"agree": 2, "disagree": 0}, "on_each_pair's_order": {"agree": 1, "disagree": 0}}, "all methods": {"on_each_member's_sign": {"agree": 2, "disagree": 0}, "on_each_pair's_order": {"agree": 1, "disagree": 0}}, "HSE06-D3(BJ) against r²SCAN+rVV10": {"on_each_member's_sign": {"agree": 2, "disagree": 0}, "on_each_pair's_order": {"agree": 1, "disagree": 0}, "mean_difference": 0.5, "mean_absolute_difference_as_percent_of_the_mean_size": 10.1, "mean_absolute_difference_in_changes_between_members_as_percent_of_their_mean_size": 8.2}, "rev-vdW-DF2 against r²SCAN+rVV10": {"on_each_member's_sign": {"agree": 2, "disagree": 0}, "on_each_pair's_order": {"agree": 1, "disagree": 0}, "mean_difference": -0.77, "mean_absolute_difference_as_percent_of_the_mean_size": 15.5, "mean_absolute_difference_in_changes_between_members_as_percent_of_their_mean_size": 15.0}, "RPBE against r²SCAN+rVV10": {"on_each_member's_sign": {"agree": 2, "disagree": 0}, "on_each_pair's_order": {"agree": 1, "disagree": 0}, "mean_difference": -1.52, "mean_absolute_difference_as_percent_of_the_mean_size": 30.6, "mean_absolute_difference_in_changes_between_members_as_percent_of_their_mean_size": 18.4}}}, {"quantity": "the reaction energy, in eV", "methods_and_checks": ["Plane-wave PAW DFT on slabs in the DFT code, with no zero-point terms. A learned potential proposed the structures, r²SCAN+rVV10 converged them, and any other method is a single point on those. Against seven measured activation energies of eliminations from silanes, halodisilanes and germanes in the gas, r²SCAN+rVV10 with zero-point terms was off by 0.18 eV on average (8%), and missed our mark on the changes between like reactions (0.28 eV off, or about 100% of their mean size). On those molecules ωB97M-V (7%) and CCSD(T) (5%) met our marks. Taking SiF₂, SiCl₂, GeCl₂ or GeBr₂ out of a whole dimer on a perfect (100) terrace needed about twice the energy that their measured desorption temperatures imply (2.1 eV or 93% more, for an assumed prefactor of 10¹⁴ per second), which missed our mark, so a real face probably loses them by another route. RPBE has no dispersion term, so can put a state that dispersion binds, as it does a large adsorbed molecule, far too high. The methods' agreement is therefore also counted without it."], "members": [{"member": "bare Ge(100), with buckled dimers (p(2×2)); Ge", "note": "Its own record lists a doubt. One of its states has partly filled levels, and so no true spin state.", "r²SCAN+rVV10": 4.22, "HSE06-D3(BJ)": 4.66, "rev-vdW-DF2": 3.34, "RPBE": 2.57}, {"member": "bare Si(100), with buckled dimers (p(2×2)); Si", "note": "Its own record lists a doubt.", "r²SCAN+rVV10": 5.69, "HSE06-D3(BJ)": 6.25, "rev-vdW-DF2": 5.03, "RPBE": 4.31}], "agreement": {"margin": 0.03, "all methods but RPBE": {"on_each_member's_sign": {"agree": 2, "disagree": 0}, "on_each_pair's_order": {"agree": 1, "disagree": 0}}, "all methods": {"on_each_member's_sign": {"agree": 2, "disagree": 0}, "on_each_pair's_order": {"agree": 1, "disagree": 0}}, "HSE06-D3(BJ) against r²SCAN+rVV10": {"on_each_member's_sign": {"agree": 2, "disagree": 0}, "on_each_pair's_order": {"agree": 1, "disagree": 0}, "mean_difference": 0.5, "mean_absolute_difference_as_percent_of_the_mean_size": 10.1, "mean_absolute_difference_in_changes_between_members_as_percent_of_their_mean_size": 8.2}, "rev-vdW-DF2 against r²SCAN+rVV10": {"on_each_member's_sign": {"agree": 2, "disagree": 0}, "on_each_pair's_order": {"agree": 1, "disagree": 0}, "mean_difference": -0.77, "mean_absolute_difference_as_percent_of_the_mean_size": 15.5, "mean_absolute_difference_in_changes_between_members_as_percent_of_their_mean_size": 15.0}, "RPBE against r²SCAN+rVV10": {"on_each_member's_sign": {"agree": 2, "disagree": 0}, "on_each_pair's_order": {"agree": 1, "disagree": 0}, "mean_difference": -1.52, "mean_absolute_difference_as_percent_of_the_mean_size": 30.6, "mean_absolute_difference_in_changes_between_members_as_percent_of_their_mean_size": 18.4}}}]}